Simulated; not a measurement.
{"formula": "BaAg2F8", "space_group": "I422", "property": "electric field gradients and quadrupole couplings", "method": {"name": "r²SCAN", "program": "dft", "known_error": "In our tests on 74 crystals, 83 quadrupole couplings of various elements lay typically 10% from the measured ones, and within 25% four times in five, though small ones can be far off."}, "notes": ["The gradients are for atoms at rest. Vzz is the tensor's principal value of largest size. A coupling is the size of eQVzz/h, for the isotope's tabulated quadrupole moment Q (Stone, IAEA, INDC(NDS)-0833, 2021).", "The remaining notes are on the crystal's structure and ground state.", "In our tests on oxides and fluorides of Cu or Ag that is beyond divalent, the gap in r²SCAN was typically 45 to 65% narrower than HSE06's, which may itself be too wide."], "caution": "The crystal's structure or ground state is in some doubt; see the notes after the results.", "structure": {"cell": {"a": 5.654, "c": 12.135}, "sites": [["Ag", "4d", 0, 0.5, 0.25], ["Ba", "2a", 0, 0, 0], ["F", "16k", 0.1694, 0.3248, 0.8603]], "relaxed_in": "r²SCAN", "starting_structure": "a calculated one, made by putting other elements into a structure from the Materials Project or the Crystallography Open Database and relaxing it with the learned potential PET-OMat"}, "values": {"sites": {"Ag": {"Vzz_1e21_V_per_m2": -20.7, "asymmetry": 0.07}, "Ba": {"Vzz_1e21_V_per_m2": -7.31, "asymmetry": 0.0, "Vzz_axis": "along c", "isotope": "137Ba", "quadrupole_coupling_size_MHz": 41.7, "highest_NQR_line_MHz": 20.9}, "F": {"Vzz_1e21_V_per_m2": 21.2, "asymmetry": 0.03}}}, "ground_state": {"method": "r²SCAN", "program": "dft", "energy_above_hull_meV_per_atom": 18, "magnetic_order": "none"}, "notes_on_the_results": {"notes": ["The remaining notes are on the crystal's structure and ground state.", "The crystal lies 18 meV per atom above another structure of this formula, one built by analogy with a form of BaAu₂F₈, in space group I-4."]}, "run_times": {"this_property": ["r²SCAN single point with electric field gradients (11 atoms, 200 k-points): 11 s on 4 vCPUs (AMD EPYC)."]}}